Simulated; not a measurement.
{"formula": "BiSb3Se6", "space_group": "P2_1/m", "property": "lattice thermal conductivity", "of": {"temperature_K": 300}, "method": {"name": "the phonons' Boltzmann equation with three-phonon, four-phonon and isotope scattering, and wave-like tunnelling between branches, on forces from r²SCAN+rVV10", "program": "The DFT code, phono3py 4.13 and FourPhonon 1.3, with our own scripts for the force constants", "known_error": "In our test of r²SCAN near 300 K on 7 crystals with such strongly damped phonons, it was typically a factor of 1.4 from the measured value, and mostly too low."}, "notes": ["Bi and Sb are ordered here on sites with like surroundings, over which a real sample may mix them at random. The conductivity is the ordered model's. Scattering by disorder is left out, so the disordered alloy's may be several times lower, above all where it mixes unlike masses.", "The conductivity is a mean over directions, for the perfect lattice as it is at 0 K, whether or not that survives to this temperature.", "The force constants were fitted to the forces in 70 randomly displaced supercells, with Born charges found by perturbation theory with r²SCAN.", "The strongest bonds set the cubic forces' share, which says little of a loosely held atom.", "The carriers' medians are weighted by the heat that each mode carries, and that of the free path needn't be the product of the other two. These medians follow whichever modes still carry the heat, so more scattering can raise them.", "The carriers' speed along a direction is only its part that way, and the figures that name no direction are of the mean.", "Branches are counted from the lowest at each wavevector.", "The phonons' mesh has 325 wavevectors, and a listed mode's share of the heat is that of all its equivalent wavevectors together. The modes nearest Γ also stand for the longer waves that the mesh misses, so their shares, and those of the lowest frequencies, depend on the mesh.", "Tunnelling between branches is in the conductivity, and is left out of the shares of the heat and of the medians.", "An element's sites are numbered in the order in which the structure lists them.", "Wavevectors q are in the reciprocal axes of the conventional cell.", "The vibrations are calculated without spin–orbit coupling, which can shift them with such heavy atoms.", "The remaining notes are on the crystal's structure and ground state.", "The ground state's band edges weren't searched for again with spin–orbit coupling, so its gap with that may be too wide. The ground state's two gaps alone don't show whether spin–orbit coupling has inverted the bands.", "Without spin–orbit coupling, the gap in r²SCAN+rVV10 of a compound of Pb, Bi or Po can be far wider than the real one, as it is in PbTe and Bi₂Te₃.", "With spin–orbit coupling a gap in r²SCAN+rVV10 is usually too narrow, unless the bands are inverted, so it needn't be nearer the real one than the gap without."], "caution": "Some of these results are doubtful; see the notes after them.", "values": {"conductivity_W_per_m_K": 0.58, "conductivity_by_axis_W_per_m_K": {"a": 0.49, "b": 0.98, "c": 0.23}, "principal_conductivities_W_per_m_K": [0.23, 0.52, 0.98], "isotopically_pure_conductivity_W_per_m_K": 0.58, "conductivity_in_100_nm_grains_W_per_m_K": 0.54, "conductivity_by_axis_within_one_100_nm_grain_W_per_m_K": {"a": 0.44, "b": 0.94, "c": 0.23}, "frequency_below_which_heat_is_carried_in_100_nm_grains_cm-1": {"50%": 37, "90%": 106}, "percent_of_heat_by_the_lowest_three_branches_in_100_nm_grains": 35, "lattice_thermal_diffusivity_mm2_per_s": 0.41, "isochoric_heat_capacity_MJ_per_m3_K": 1.42, "heat_carriers": {"median_free_path_nm": 3.6, "median_speed_km_per_s": 1.2, "median_lifetime_ps": 3.0, "percent_of_heat_capacity_that_carries_half_the_heat": 2.4}, "heat_carriers_along_the_best_direction": {"median_speed_km_per_s": 1.1, "median_lifetime_ps": 2.5, "percent_of_heat_capacity_that_carries_half_the_heat": 2.8}, "heat_carriers_along_the_worst_direction": {"median_speed_km_per_s": 0.53, "median_lifetime_ps": 3.1, "percent_of_heat_capacity_that_carries_half_the_heat": 0.7}, "frequency_below_which_heat_is_carried_cm-1": {"50%": 33, "90%": 99}, "percent_of_heat_by_frequency_cm-1": {"0 to 20": 28, "20 to 40": 31, "40 to 60": 18, "60 to 80": 9, "80 to 100": 4, "100 to 120": 3, "120 to 140": 1, "140 to 160": 2, "over 160": 4}, "percent_of_heat_by_branch": {"1": 13, "2": 17, "3": 9, "4": 8, "5": 5, "6": 4, "7 to 60": 43}, "modes_that_carry_the_most_heat": [{"branch": 2, "at": "q = (1/5, 0, −1/5)", "equivalent_wavevectors": 2, "frequency_cm-1": 9, "speed_km_per_s": 1.7, "lifetime_ps": 36, "percent_of_heat": 2.5}, {"branch": 4, "at": "q = (1/5, 1/13, −1/5)", "equivalent_wavevectors": 4, "frequency_cm-1": 26, "speed_km_per_s": 3.0, "lifetime_ps": 6.7, "percent_of_heat": 2.5}, {"branch": 2, "at": "q = (0, 0, 1/5)", "equivalent_wavevectors": 2, "frequency_cm-1": 6, "speed_km_per_s": 1.9, "lifetime_ps": 30, "percent_of_heat": 2.5}, {"branch": 2, "at": "q = (1/5, 0, 0)", "equivalent_wavevectors": 2, "frequency_cm-1": 11, "speed_km_per_s": 1.9, "lifetime_ps": 26, "percent_of_heat": 2.2}, {"branch": 1, "at": "q = (0, 0, 1/5)", "equivalent_wavevectors": 2, "frequency_cm-1": 5, "speed_km_per_s": 1.4, "lifetime_ps": 47, "percent_of_heat": 2.1}, {"branch": 2, "at": "q = (0, 1/13, 0)", "equivalent_wavevectors": 2, "frequency_cm-1": 12, "speed_km_per_s": 1.9, "lifetime_ps": 17, "percent_of_heat": 1.7}, {"branch": 2, "at": "q = (0, 1/13, 1/5)", "equivalent_wavevectors": 4, "frequency_cm-1": 12, "speed_km_per_s": 1.7, "lifetime_ps": 12, "percent_of_heat": 1.6}, {"branch": 3, "at": "q = (1/5, 0, 0)", "equivalent_wavevectors": 2, "frequency_cm-1": 17, "speed_km_per_s": 2.8, "lifetime_ps": 8.2, "percent_of_heat": 1.5}], "heat_capacity_weighted_anharmonic_linewidth_percent_of_frequency": 6.7, "cubic_forces_at_classical_thermal_displacements_percent_of_harmonic": 20, "four_phonon_percent_of_heat_carrying_phonons_scattering": 11, "tunnelling_percent_of_conductivity": 41}, "structure": {"cell": {"a": 11.912, "b": 4.034, "c": 12.282, "beta": 105.68}, "sites": [["Bi", "2e", 0.1757, 0.25, 0.4963], ["Sb", "2e", 0.3521, 0.25, 0.9323], ["Sb", "2e", 0.5865, 0.25, 0.6448], ["Sb", "2e", 0.9426, 0.25, 0.1678], ["Se", "2e", 0.1313, 0.25, 0.9836], ["Se", "2e", 0.2521, 0.25, 0.2946], ["Se", "2e", 0.5859, 0.25, 0.9066], ["Se", "2e", 0.6128, 0.25, 0.4397], ["Se", "2e", 0.7589, 0.25, 0.2428], ["Se", "2e", 0.975, 0.25, 0.6204]], "relaxed_in": "r²SCAN+rVV10", "starting_structure": "a calculated one from the Alexandria database"}, "ground_state": {"method": "r²SCAN+rVV10", "program": "dft", "energy_above_hull_meV_per_atom": 23, "magnetic_order": "none"}, "notes_on_the_results": {"notes": ["The direction of the lowest principal value lies 4° from c.", "The conductivity would be 9% higher without four-phonon scattering, and 3% lower in the relaxation-time approximation.", "Our own correction for the longest sound waves, which phono3py's mesh samples poorly, gives 6% of the conductivity.", "The grains' walls are taken to scatter every phonon. The conductivity in grains includes 0.24 W/(m K) of tunnelling, which was calculated again with the walls' scattering added to the modes' widths. The values by axis within one grain include tunnelling.", "Tunnelling isn't calculated again for the mean values without four-phonon scattering and with one isotope of each element, but is held at 0.24 W/(m K).", "By the fitted force constants, the lowest optical mode at Γ is 21 cm⁻¹, moving the atoms mostly along b, with 49% of its kinetic energy on Sb (17% on Sb2 and 17% on Sb1) and 41% on Se (10% on Se2); and the lowest mode of the waves that double the cell, at q = (0, 0, 1/2), is 9 cm⁻¹, moving the atoms mostly along b, with 46% of its kinetic energy on Se (15% on Se2 and 15% on Se4), 29% on Bi and 26% on Sb (23% on Sb2). Under 40 cm⁻¹ the fit can be off by tens of cm⁻¹, and can hide a weak instability. A mode can be low because its atoms are heavy, so these shares needn't show which atom is held most loosely.", "At 300 K its phonons are strongly damped. Heat then also shifts their frequencies, which is left out, and can change the value by a third or more.", "In its harmonic spectrum, by frozen waves, a mode at Γ or on the zone's boundary is too soft, beside the calculation's noise, to be sure of its frequency or that it's real."]}, "run_times": {"this_property": ["Drawing of randomly displaced supercells: 2 s on 4 vCPUs (AMD EPYC).", "r²SCAN+rVV10 single point, 40 runs: from 19 s (80 atoms, 4 k-points) to 74 s (100 atoms, 2×2×2 k-mesh) on 16 vCPUs, summing to 26 min.", "r²SCAN+rVV10 single point, 28 runs: from 57 s (80 atoms, 4 k-points) to 5.3 min (100 atoms, 4 k-points) on 4 vCPUs, summing to 62 min.", "r²SCAN+rVV10 single point, 6 runs: from 3 s (80 atoms, 4 k-points) to 5 s (100 atoms, 2×2×2 k-mesh) on one H100 GPU, summing to 21 s.", "r²SCAN DFPT permittivity and Born charges with their ground state (20 atoms, 48 k-points, 144-point k-mesh for the density and further k-points of its own for the field's response): 22 s on one H100 GPU.", "phono3py and FourPhonon, phonon Boltzmann transport with three-phonon scattering and randomly sampled four-phonon processes, after a fit of force constants to given forces (20 atoms, 325 three-phonon q-points): 9.0 min on 16 vCPUs (AMD EPYC).", "Together these used 14 vCPU-hours and 43 s of an H100."]}}